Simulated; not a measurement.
{"formula": "Rb2TlIrCl6", "space_group": "Pmmn", "property": "orbital make-up of the electronic states", "method": {"name": "r²SCAN+rVV10, with Löwdin's projections of the states", "program": "our DFT code", "known_error": "In our tests on 61 crystals, our DFT code and VASP agreed within 0.05 eV on a centre and 1 point on a share nine times in ten, but another choice of orbitals often changes a share by 10 to 60% of itself, and typically moves a centre by 0.1 eV, or by 0.3 for an early metal's d and 0.7 for a metal's p."}, "notes": ["Our DFT code projects the states on free atoms' orbitals, made orthogonal by Löwdin's method, and our own script averages over energy, so counts and shares are approximate.", "A shell's centre is the mean energy of the middle 80% of its filled states, over all its element's atoms, and its marks are the means around their 10% and 90% points. Its count includes its share of the bonds, so a formally empty shell has one too.", "Energies are from the valence-band top, and states are counted down to −12 eV, or −17 for Rb 4p, Tl 6s, Tl 6p and Cl 3p. A shell may have gaps between its marks, so its centre is a mean and needn't be a level. Weight in a distant band can pull a mark far out, and the centre too.", "The shares of the highest filled and the lowest empty state are means over any states that are degenerate with them. Those within 0.3 eV can differ, since a flatter band nearby can outweigh that state.", "The rest of the states lies in shells that aren't named, such as most elements' outer s, or in no orbital, as between the atoms. Most metals' empty p shells aren't projected on, so their neighbours' counts and shares take in part of that weight.", "These states are calculated without spin–orbit coupling, which would split Ir 5d, Rb 4p and Tl 6p.", "The remaining notes are on the crystal's structure and ground state.", "In our tests on compounds of Rh, Ir, Pd, Pt or Au with oxygen or a halogen, the gap in r²SCAN+rVV10 was typically 30 to 50% narrower than HSE06's, which may itself be too wide.", "With spin–orbit coupling a gap in r²SCAN+rVV10 is usually too narrow, so it needn't be nearer the real one than the gap without."], "values": {"filled_shells": {"Rb 4p": {"electrons_per_atom": 6.0, "centre_eV": -10.26, "lower_mark_eV": -10.3, "upper_mark_eV": -10.2}, "Tl 6s": {"electrons_per_atom": 1.9, "centre_eV": -3.85, "lower_mark_eV": -6.5, "upper_mark_eV": -1.2}, "Tl 6p": {"electrons_per_atom": 0.9, "centre_eV": null, "lower_mark_eV": null, "upper_mark_eV": -1.9}, "Ir 5d": {"electrons_per_atom": 7.4, "centre_eV": -2.02, "lower_mark_eV": -5.0, "upper_mark_eV": -0.1}, "Cl 3p": {"electrons_per_atom": 5.5, "centre_eV": -2.98, "lower_mark_eV": -5.0, "upper_mark_eV": -1.4}}, "shares_within_0.3_eV_of_the_valence_band_top_percent": {"Ir 5d": 66, "Cl 3p": 31, "Tl 6p": 1, "the rest": 2}, "shares_within_0.3_eV_of_the_conduction_band_bottom_percent": {"Ir 5d": 47, "Cl 3p": 23, "Tl 6p": 19, "the rest": 11}, "shares_of_the_highest_filled_state_percent": {"Ir 5d": 65, "Cl 3p": 34, "the rest": 1}, "shares_of_the_lowest_empty_state_percent": {"Ir 5d": 48, "Tl 6p": 21, "Cl 3p": 19, "the rest": 12}}, "structure": {"origin_choice": 2, "cell": {"a": 7.2, "b": 10.495, "c": 7.765}, "sites": [["Rb", "4e", 0.25, 0.0147, 0.2198], ["Tl", "2a", 0.25, 0.25, 0.7153], ["Ir", "2b", 0.25, 0.75, 0.7798], ["Cl", "4e", 0.25, 0.5262, 0.781], ["Cl", "4f", 0.5196, 0.25, 0.4342], ["Cl", "4f", 0.5199, 0.25, 0.0049]], "relaxed_in": "r²SCAN+rVV10", "starting_structure": "a calculated one from the Alexandria database"}, "ground_state": {"method": "r²SCAN+rVV10", "program": "our DFT code", "energy_above_hull_meV_per_atom": 37, "magnetic_order": "none"}, "notes_on_the_results": {"notes": ["Part of Tl 6p lies far down, among the s bands, which pull its lower mark down to −15.3 eV, and can pull its centre too, which comes out at −7.09 eV, so neither is given as a value.", "The highest energy at which Rb 4p holds most of the states is −10.21 eV, and the next band begins 3.30 eV above that."]}, "run_times": {"this_property": ["Our DFT code, r²SCAN+rVV10 single point with density of states (20 atoms, 48 k-points, 336-point k-mesh for the density of states): 23 s on 16 vCPUs (AMD EPYC)."]}}